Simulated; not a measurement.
{"material": "P-62m TaN(11-20) on Pm-3m RuAl(100)", "family": "joints between two conductors", "design": {"substrate": "RuAl", "film": "TaN", "fit": 1}, "method": "One abrupt interface between two stoichiometric slabs in vacuum, at 0 K, with the film strained to the substrate. Indices are on the axes of each space group's standard setting. Each crystal was relaxed beforehand in r²SCAN+rVV10 in VASP. The learned potential PET-MAD ranked its faces and endings, and with D3 chose the arrangement, and but for magnetic metals and some other magnets set the film's thinning and inner displacements and each slab's far face, which DFT holds as they are. r²SCAN+rVV10 in our DFT code (PAW, 480 eV, dipole correction) relaxed up to 6 Å on each side of the interface, and the same atoms of each slab alone, for up to three pairs of endings. The values are those of the pair with the highest work of separation less the cost of its two cuts, which is the potential's less what the bare slabs gain in DFT. That pair's bare film is then compared, by its shape, with a table, made once beforehand, of the substrates that this library's calculations relaxed for the same cut of its face. Here the most like of them lies clearly above the lowest in a cell that tiles this one, of those with no more paired anions. So the film is also started from that lowest slab, strained to fit, and relaxed and run in the same way as the search's. It ends 0.29 J/m² lower, so the work of separation, the film's bare levels and the contact potential are that film's.", "check_against_measurements": {"summary": "The works were compared with published values for 30 pairs. The 6 pairs of solid elements, whose values rest on estimated surface energies, were 0.27 J/m² off (root mean square), but the 24 of a metal on a carbide, nitride or boride, mostly measured as liquid drops and then raised by 28% (the median by which the solid metals' calculated surface energies exceed their liquids' measured surface tensions), were 1.3 J/m² too high on average, and their differences hardly beat predicting none (1.15 against 1.26 J/m²). The work functions of 41 faces, nearly all of elements, were 0.31 eV off, and 0.11 eV too low on average. Works between other compounds, and the distance, are unchecked. About a fifth of the library was added after this comparison: most of its magnets, ordered alloys and semimetals, every crystal of over 24 atoms, and those with Pr, Nd or a noble gas.", "properties": {"work of separation": {"bar": "missed, with an error in a change of 1.18 J/m², against a bar of 0.45 and 1.44 for predicting no change", "least_change_taken_as_resolved": "1.45 J/m²"}, "contact potential": {"bar": "missed, with an error in a change of 0.41 eV, against a bar of 0.30 and 0.82 for predicting no change", "least_change_taken_as_resolved": "0.45 eV"}}}, "warnings": ["Nothing tests how far the two crystals would react in time, or whether this interface could be grown. Other faces, endings or oxygen contents can give very different values."], "caution": "Some of these results are doubtful; see the notes after them.", "substrate": {"formula": "RuAl", "space_group": "Pm-3m", "lattice_lengths_A": [2.979, 2.979, 2.979], "face": "(100)", "cells_in_the_ending": 1, "outer_planes_before_relaxing": "Ru, Al at 1.5 Å, Ru at 3.0 Å", "on_the_relaxed_bare_face": "each element's outermost atom lies at a depth of 0.0 Å for Ru and 1.3 Å for Al", "bare_work_function_eV": 4.32}, "film": {"formula": "TaN", "space_group": "P-62m", "lattice_lengths_A": [5.193, 5.193, 2.905], "face": "(11-20)", "cells_in_the_ending": 1, "outer_planes_before_relaxing": "N₂, N at 0.5 Å, Ta₃ at 1.0 Å, N₂ at 2.6 Å", "on_the_relaxed_bare_face": "each element's outermost atom lies at a depth of 0.0 Å for N and 0.6 Å for Ta", "note": "The lattice lengths are the unstrained crystal's, and the bare levels the strained film's.", "bare_work_function_eV": 5.14}, "fit": "1 cell of TaN(11-20) on 3 of RuAl(100), with [0001] along [010], in 26.6 Å² and 54 atoms; the film is strained by +2.5% and −0.7% in the plane and −0.2% along its normal", "values": {"work_of_separation_J_per_m2": null, "shortest_distance_across_A": 2.06, "contact_potential_eV": 0.82}, "standard_errors": {}, "definitions": {"work_of_separation_J_per_m2": "The energy to part the interface into two relaxed slabs, with the film still strained.", "shortest_distance_across_A": "The shortest distance between an atom of the substrate and one of the film.", "contact_potential_eV": "The film's work function less the substrate's, on the bare faces that join."}, "search": ["RuAl ends, before relaxing and in one cell of its face, in Ru, Al at 1.5 Å, Ru at 3.0 Å", "TaN ends, before relaxing and in one cell of its face, in N₂, N at 0.5 Å, Ta₃ at 1.0 Å, N₂ at 2.6 Å"], "other_endings": ["with RuAl ending in Al, Ru at 1.5 Å, Al at 3.0 Å, the search's own cells rank 1.47 J/m² behind in the same DFT, and that pair was taken no further"], "bonding": "shortest distance across 2.06 Å (N–Ru, the film's atom first); contacts within 1.17 times their covalent radii and 0.7 Å of both atoms' shortest: N–Ru 22.5 per nm² at 2.06–2.23 Å, Ta–Ru 15.0 per nm² at 2.76–2.77 Å", "structure": {"cell_A": [[2.979, 0.0, 0.0], [0.0, 8.936, 0.0], [0.0, 0.0, 38.4]], "symbols": "Al Ru Al Ru Al Ru Al Ru Al Ru Al Ru Al Ru Al Ru Al Ru Al Ru Al Ru Al Ru Ta Ta Ta N N N Ta Ta Ta N N N Ta Ta Ta N N N Ta Ta Ta N N N Ta Ta Ta N N N", "substrate_atoms": 24, "positions_from_the_learned_potential_A": [[1.49, 1.49, 7.67], [0.0, 8.93, 8.94], [1.49, 1.49, 10.49], [0.0, 8.94, 11.94], [1.49, 1.49, 13.42], [2.98, 0.0, 14.91], [1.49, 1.5, 16.34], [2.98, 0.04, 17.87], [1.49, 4.47, 7.67], [0.0, 2.98, 8.94], [1.49, 4.47, 10.49], [0.0, 2.98, 11.94], [1.49, 4.47, 13.42], [2.98, 2.98, 14.91], [1.49, 4.45, 16.33], [2.98, 2.98, 17.9], [1.49, 7.45, 7.67], [0.0, 5.96, 8.94], [1.49, 7.45, 10.49], [0.0, 5.96, 11.94], [1.49, 7.45, 13.42], [2.98, 5.95, 14.91], [1.49, 7.44, 16.33], [2.98, 5.91, 17.87], [1.48, 7.47, 30.73], [2.97, 1.54, 30.32], [2.97, 4.48, 30.34], [1.49, 3.01, 30.5], [1.49, 0.12, 29.54], [1.48, 5.89, 29.54], [1.48, 2.99, 28.11], [2.97, 5.98, 27.95], [2.97, 0.01, 27.95], [1.48, 7.46, 27.39], [1.49, 4.7, 26.99], [1.48, 1.29, 26.99], [1.48, 7.46, 25.4], [2.97, 1.5, 25.39], [2.97, 4.49, 25.39], [1.48, 2.99, 24.84], [1.48, 0.26, 24.37], [1.48, 5.73, 24.37], [1.49, 2.99, 22.81], [2.97, 5.98, 22.79], [2.97, 8.94, 22.79], [1.49, 7.46, 22.2], [1.48, 4.72, 21.79], [1.48, 1.25, 21.79], [1.49, 7.45, 20.15], [2.98, 1.49, 20.21], [2.97, 4.47, 20.21], [1.48, 2.98, 19.52], [1.48, 0.3, 19.28], [1.49, 5.66, 19.28]], "relaxed_positions_A": [[1.49, 1.49, 7.67], [0.0, 8.93, 8.94], [1.49, 1.49, 10.49], [0.0, 8.94, 11.94], [1.49, 1.47, 13.43], [2.98, 0.01, 14.95], [1.49, 1.52, 16.35], [2.98, 0.06, 17.88], [1.49, 4.47, 7.67], [0.0, 2.98, 8.94], [1.49, 4.47, 10.49], [0.0, 2.98, 11.94], [1.49, 4.48, 13.43], [2.98, 2.98, 14.91], [1.49, 4.43, 16.35], [2.98, 2.98, 17.92], [1.49, 7.45, 7.67], [0.0, 5.96, 8.94], [1.49, 7.45, 10.49], [0.0, 5.96, 11.94], [1.49, 7.45, 13.44], [2.98, 5.95, 14.95], [1.49, 7.45, 16.37], [2.98, 5.9, 17.88], [1.49, 7.46, 30.76], [2.98, 1.53, 30.35], [2.98, 4.47, 30.37], [1.49, 3.0, 30.53], [1.49, 0.11, 29.57], [1.49, 5.88, 29.57], [1.49, 2.98, 28.13], [2.98, 5.97, 27.97], [2.98, -0.0, 27.98], [1.49, 7.45, 27.42], [1.49, 4.69, 27.02], [1.49, 1.27, 27.01], [1.49, 7.45, 25.43], [2.98, 1.49, 25.41], [2.98, 4.47, 25.41], [1.49, 2.98, 24.86], [1.49, 0.24, 24.39], [1.49, 5.72, 24.39], [1.49, 2.98, 22.84], [2.98, 5.96, 22.82], [2.98, 8.93, 22.82], [1.49, 7.45, 22.27], [1.49, 4.72, 21.82], [1.49, 1.24, 21.82], [1.49, 7.45, 20.23], [2.98, 1.48, 20.25], [2.98, 4.48, 20.25], [1.49, 2.98, 19.58], [1.49, 0.26, 19.29], [1.49, 5.7, 19.29]], "largest_force_eV_per_A": 0.049}, "notes_on_the_results": {"warnings": ["Alone, the slab of TaN has rearranged, moving an atom of Ta by 1.5 Å. Its bare levels are that slab's, and the work is measured against it.", "The joined cell is the search's own, and wasn't started again from the lower bare film, so it may not be the lowest. A lower one would have a higher work, and could have another line-up and dipole.", "The comparison with measurements had each search's own bare slabs and joined cell, so it doesn't test a work that is found this way."], "why_null": "Values of work_of_separation_J_per_m2 that aren't known to be sound are left out."}, "run_times": ["structure search with the learned potential PET-MAD and D3 (54 atoms): 94 s on 16 vCPUs (AMD EPYC).", "r²SCAN+rVV10 relaxation of a slab in our DFT code, 5 runs (24 to 54 atoms): 49 to 223 s each on 16 vCPUs (AMD EPYC, Intel Xeon).", "r²SCAN+rVV10 single point of a slab in our DFT code, 5 runs (24 to 54 atoms): 24 to 151 s each on 16 vCPUs (Intel Xeon).", "r²SCAN+rVV10 relaxation of the film that starts from the table's slab in our DFT code (30 atoms): 100 s on 16 vCPUs (Intel Xeon).", "r²SCAN+rVV10 single point of the film that starts from the table's slab in our DFT code (30 atoms): 73 s on 16 vCPUs (Intel Xeon)."]}